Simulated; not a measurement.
{"material": "amorphous SiO₂/largely crystalline HfO₂ with an oxide layer of 75% Ge and 25% Al", "family": "dipole layers between amorphous silica and largely crystalline hafnia", "design": {"dopant": "Ge", "codopant": "Al", "share": 25}, "added_cations_1e14_per_cm2": {"Al": 1.81, "Ge": 5.44}, "method": "Learned potentials made this structure. NEP89 quenched the two films, and PET-MAD relaxed them, and then, with every mass set to 25 u, melted the middle of the stack at 5000 K, held it at 3200 K for 4.5 ps, cooled it to 1400 K in 9 ps and then to 100 K, and relaxed it. r²SCAN at 500 eV (PAW, Γ point, dipole correction) then relaxed it for up to 12 steps, towards 0.12 eV/Å. Atoms tagged 0 stayed where the potentials put them, and those tagged 2 moved as one body. The undoped stacks' and crystalline oxides' values were calculated beforehand in the DFT code, with the same PAW files. A threshold shift is the vacuum step of a blank, which is the same stack with a layer of HfO₂, less this stack's.", "check_against_measurements": "This method missed its check: for six elements, differences between mean shifts were 0.32 V off, where 0.25 was allowed and predicting no change gives 0.44. That supports a large change's direction, and not its size. The other quantities are unchecked. Measured with Al alone, in other stacks: +40 mV for each 10¹⁴/cm² (Suarez-Segovia et al., IEEE Electron Device Letters), and +0.12 V for 0.56 nm of its oxide (Zheng et al., IEEE Transactions on Electron Devices, 2022). No measured shift was compared for Ge.", "limits": "There is no silicon channel, gate metal or fixed charge, and the layer was put at the interface by hand. The potentials have no explicit long-range electrostatics. PET-MAD's energies favour large dipoles more than r²SCAN's do, so it probably exaggerates differences between layers. The slab's free faces can set its gap. The melt's height is fixed by an assumed volume for each oxide, which the added thickness mostly repeats.", "note": "This is one small glass. Its step scatters from glass to glass by 0.6 to 1.2 V, depending on the layer, so only the mean of many is a prediction. A state's shares are as the DFT code divides it among the atoms, and another division would give other shares.", "zero_of_the_shifts": "The blank only adds HfO₂ to HfO₂, which should shift nothing, yet its vacuum step lies 0.26 ± 0.05 V from that of the stack with no layer, for an unknown cause. So the zero of these shifts is unsure by about that much, and those from the blank were mostly more negative than the measured ones.", "threshold_shift_of_all_cells_V": {"mean": 0.017, "standard_error": 0.077, "cells": 126, "mean_from_the_stack_with_no_layer": 0.277}, "r2SCAN": {"vacuum_step_hafnia_less_silica_eV": -1.133, "slab_gap_eV": 3.334, "highest_filled_state_shares": {"O": 0.95, "Si": 0.0, "Hf": 0.05, "Ge": 0.0, "Al": 0.0}, "lowest_empty_state_shares": {"O": 0.5, "Si": 0.0, "Hf": 0.21, "Ge": 0.29, "Al": 0.0}, "threshold_shift_V": -0.249, "largest_force_left_eV_per_angstrom": 0.196, "dopants": {"Al": {"effective_coordination_number": 3.5, "oxygen_bond_angstrom": 1.76, "share_of_its_oxygens_on_Si": 0.5, "share_of_its_oxygens_on_Hf": 0.17}, "Ge": {"effective_coordination_number": 4.02, "oxygen_bond_angstrom": 1.775, "share_of_its_oxygens_on_Si": 0.29, "share_of_its_oxygens_on_Hf": 0.75}}, "Si_O_Si_bridges": 40, "oxygens_on_one_Si": 16, "O_O_bonds": 0}, "structure_from_the_learned_potentials": {"cell_angstrom": [10.5, 10.5, 29.0], "elements": "O O O O O O O O Si O Si O O O Si O Si O O Si O Si O O Si Si Si O O O Si O O O Si O Si O O O Si O O O O O O O O Si Si Si Si O Si O O O O Si O O Si O Si O Si O O O Si Si Hf O O Hf Hf O O O O Hf O O O O O Hf O Hf O O O O Hf O O Hf O Hf O Hf O O O O O O Hf O O O O Hf Hf Hf O Hf O O Hf O O O Hf O Hf O O O Hf Hf O O Hf O Hf O O O Hf O Hf O Ge Ge O O O O Ge O Al Ge O O Ge O O O O O O O O Ge Al", "tags": "00101010110110110010100000011110010101010110100010100010111100111010101121212222121221211112112121121212221122221211212211212212212211211112121111111111111111111111111", "positions_angstrom": [[5.346, 7.885, 5.517], [6.791, 5.822, 5.917], [6.521, 8.862, 9.603], [0.037, 2.566, 6.733], [5.982, 4.62, 12.353], [3.437, 4.273, 8.152], [8.498, 5.462, 12.395], [1.665, 0.792, 5.764], [3.976, 8.955, 11.234], [10.018, 2.321, 14.172], [1.586, 2.216, 6.527], [7.313, 4.679, 9.981], [10.367, 8.831, 11.326], [2.336, 8.826, 7.263], [7.17, 10.392, 9.421], [1.616, 3.502, 9.698], [7.77, 0.373, 6.365], [4.191, 5.452, 5.893], [6.972, 1.246, 14.022], [1.474, 7.513, 7.739], [4.988, 1.888, 12.352], [8.383, 5.905, 6.187], [7.542, 0.557, 7.961], [5.347, 9.317, 7.713], [9.937, 8.491, 5.977], [5.214, 8.133, 8.828], [2.143, 9.734, 5.902], [9.991, 2.342, 10.971], [5.163, 8.602, 12.266], [6.249, 1.002, 10.149], [9.011, 9.643, 11.719], [5.153, 6.782, 7.912], [8.458, 3.424, 8.052], [0.587, 8.425, 16.845], [2.932, 2.97, 8.966], [3.979, 10.488, 10.802], [5.375, 6.476, 6.315], [0.264, 5.196, 14.217], [8.534, 5.994, 7.812], [2.432, 8.731, 11.802], [9.028, 3.075, 6.554], [9.419, 10.226, 15.548], [9.897, 4.807, 9.813], [8.937, 9.77, 6.066], [0.96, 6.526, 11.758], [9.098, 7.178, 5.44], [3.725, 9.862, 5.461], [1.899, 6.135, 6.96], [8.506, 10.251, 10.325], [8.52, 4.809, 8.922], [6.546, 7.785, 12.382], [2.922, 4.879, 6.721], [5.168, 9.394, 6.084], [10.449, 7.977, 7.431], [5.831, 8.658, 19.101], [0.84, 8.941, 5.198], [4.063, 8.003, 9.925], [9.372, 0.346, 12.799], [9.675, 7.621, 14.93], [0.001, 8.949, 15.357], [6.382, 10.398, 5.651], [2.355, 1.893, 7.913], [1.149, 7.899, 10.983], [4.08, 2.448, 9.933], [6.085, 5.129, 13.894], [8.192, 1.866, 5.857], [4.842, 1.362, 10.838], [2.261, 3.598, 5.929], [1.467, 7.571, 9.411], [8.988, 4.465, 5.702], [0.294, 3.67, 10.576], [7.187, 5.305, 11.454], [3.853, 2.456, 23.377], [10.476, 6.356, 19.065], [2.564, 4.209, 23.747], [3.183, 5.348, 15.683], [1.187, 4.208, 22.277], [0.065, 9.459, 21.981], [7.845, 5.952, 21.787], [7.839, 9.453, 21.786], [6.578, 9.642, 15.99], [3.849, 9.456, 23.378], [5.078, 4.747, 15.078], [5.318, 5.957, 21.98], [5.003, 7.706, 23.798], [7.584, 6.527, 15.991], [2.591, 9.457, 21.795], [0.201, 2.29, 19.298], [1.516, 5.143, 17.111], [8.87, 5.825, 14.382], [2.464, 7.458, 18.729], [7.809, 7.705, 23.739], [8.747, 1.285, 18.817], [3.003, 9.977, 17.054], [1.186, 7.709, 22.279], [6.304, 1.391, 17.517], [2.558, 0.707, 23.749], [4.323, 0.609, 18.018], [6.468, 6.777, 13.72], [3.855, 5.956, 23.375], [0.966, 0.823, 20.229], [6.438, 4.208, 22.272], [5.351, 1.721, 19.778], [10.25, 7.709, 23.802], [5.005, 4.207, 23.8], [2.561, 7.709, 23.751], [2.971, 5.749, 13.63], [6.641, 4.341, 20.183], [9.098, 9.456, 23.37], [2.595, 5.96, 21.794], [0.067, 2.459, 21.981], [5.314, 9.459, 21.982], [9.048, 3.604, 19.547], [9.1, 2.458, 23.371], [5.783, 5.582, 18.762], [9.547, 6.731, 17.31], [5.001, 0.708, 23.802], [7.193, 2.595, 19.178], [7.808, 0.709, 23.735], [10.248, 0.708, 23.799], [6.515, 2.91, 15.915], [0.506, 2.377, 17.371], [7.811, 4.21, 23.748], [9.478, 5.0, 16.263], [6.431, 0.708, 22.27], [7.842, 2.466, 21.787], [8.003, 0.086, 17.364], [0.07, 5.96, 21.986], [10.252, 4.206, 23.801], [3.035, 1.915, 18.835], [1.184, 0.708, 22.277], [9.099, 5.956, 23.373], [6.539, 3.916, 17.688], [8.53, 8.514, 17.338], [6.434, 7.708, 22.269], [4.085, 5.407, 17.671], [2.294, 5.469, 18.897], [7.003, 9.727, 18.93], [4.859, 1.953, 15.369], [2.593, 2.454, 21.795], [9.021, 5.449, 20.085], [5.315, 2.459, 21.982], [0.468, 3.58, 15.842], [7.953, 6.125, 18.603], [6.969, 8.047, 16.484], [5.122, 1.046, 13.888], [3.985, 4.393, 19.91], [8.276, 1.875, 16.065], [2.27, 3.619, 15.2], [3.942, 10.284, 13.857], [8.738, 1.074, 14.464], [5.991, 7.408, 20.121], [0.16, 1.828, 12.52], [3.826, 2.677, 20.21], [1.65, 1.023, 12.573], [1.179, 9.364, 14.399], [2.418, 8.339, 17.199], [7.384, 4.302, 14.54], [7.865, 8.734, 12.484], [1.183, 4.066, 20.064], [4.496, 9.547, 19.165], [0.967, 3.895, 12.086], [2.984, 7.339, 15.908], [5.764, 7.616, 17.74], [6.648, 6.804, 11.116], [1.467, 5.349, 12.944], [2.276, 10.161, 13.343]]}, "structure_after_r2SCAN": {"cell_angstrom": [10.5, 10.5, 29.0], "elements": "O O O O O O O O Si O Si O O O Si O Si O O Si O Si O O Si Si Si O O O Si O O O Si O Si O O O Si O O O O O O O O Si Si Si Si O Si O O O O Si O O Si O Si O Si O O O Si Si Hf O O Hf Hf O O O O Hf O O O O O Hf O Hf O O O O Hf O O Hf O Hf O Hf O O O O O O Hf O O O O Hf Hf Hf O Hf O O Hf O O O Hf O Hf O O O Hf Hf O O Hf O Hf O O O Hf O Hf O Ge Ge O O O O Ge O Al Ge O O Ge O O O O O O O O Ge Al", "tags": "00101010110110110010100000011110010101010110100010100010111100111010101121212222121221211112112121121212221122221211212211212212212211211112121111111111111111111111111", "positions_angstrom": [[5.346, 7.885, 5.517], [6.791, 5.822, 5.917], [6.524, 8.83, 9.59], [0.037, 2.566, 6.733], [5.791, 4.561, 12.235], [3.437, 4.273, 8.152], [8.293, 5.473, 12.305], [1.665, 0.792, 5.764], [3.853, 8.984, 11.154], [9.734, 2.304, 14.073], [1.586, 2.216, 6.527], [7.256, 4.662, 9.905], [10.266, 8.709, 11.303], [2.336, 8.826, 7.263], [7.149, 10.371, 9.401], [1.622, 3.474, 9.739], [7.77, 0.373, 6.365], [4.191, 5.452, 5.893], [6.813, 0.81, 13.626], [1.474, 7.513, 7.739], [4.812, 1.815, 12.323], [8.383, 5.905, 6.187], [7.542, 0.557, 7.961], [5.347, 9.317, 7.713], [9.937, 8.491, 5.977], [5.214, 8.133, 8.828], [2.143, 9.734, 5.902], [9.921, 2.263, 10.876], [5.071, 8.665, 12.162], [6.198, 0.931, 10.165], [8.925, 9.553, 11.662], [5.153, 6.782, 7.912], [8.458, 3.424, 8.052], [0.27, 8.406, 16.71], [2.932, 2.97, 8.966], [3.835, 10.502, 10.677], [5.375, 6.476, 6.315], [0.034, 5.218, 14.14], [8.534, 5.994, 7.812], [2.329, 8.705, 11.746], [9.028, 3.075, 6.554], [9.176, 10.257, 15.458], [9.882, 4.777, 9.816], [8.937, 9.77, 6.066], [0.929, 6.432, 11.679], [9.098, 7.178, 5.44], [3.725, 9.862, 5.461], [1.899, 6.135, 6.96], [8.497, 10.207, 10.268], [8.52, 4.809, 8.922], [6.387, 7.757, 12.258], [2.922, 4.879, 6.721], [5.168, 9.394, 6.084], [10.449, 7.977, 7.431], [5.404, 8.738, 18.898], [0.84, 8.941, 5.198], [4.004, 8.024, 9.861], [9.264, 0.258, 12.732], [9.332, 7.665, 14.807], [-0.283, 8.964, 15.227], [6.382, 10.398, 5.651], [2.355, 1.893, 7.913], [1.075, 7.832, 10.954], [4.119, 2.47, 9.887], [5.838, 5.097, 13.768], [8.192, 1.866, 5.857], [4.772, 1.326, 10.798], [2.261, 3.598, 5.929], [1.44, 7.541, 9.395], [8.988, 4.465, 5.702], [0.246, 3.59, 10.543], [6.997, 5.271, 11.358], [3.211, 2.484, 23.202], [10.183, 6.506, 18.917], [1.922, 4.237, 23.572], [2.921, 5.258, 15.675], [0.545, 4.236, 22.102], [-0.577, 9.486, 21.806], [7.203, 5.979, 21.612], [7.197, 9.481, 21.611], [6.206, 9.734, 15.844], [3.207, 9.484, 23.203], [4.844, 4.668, 14.967], [4.676, 5.985, 21.805], [4.361, 7.734, 23.624], [7.254, 6.576, 15.89], [1.949, 9.484, 21.62], [-0.466, 2.34, 19.193], [1.224, 5.077, 17.051], [8.618, 5.846, 14.284], [2.198, 7.48, 18.557], [7.167, 7.733, 23.564], [8.23, 1.363, 18.741], [2.636, 9.955, 16.742], [0.544, 7.737, 22.104], [5.907, 1.488, 17.444], [1.916, 0.734, 23.574], [3.881, 0.676, 17.694], [6.216, 6.739, 13.589], [3.213, 5.984, 23.2], [0.396, 0.897, 20.06], [5.796, 4.236, 22.097], [4.749, 1.714, 19.613], [9.608, 7.737, 23.628], [4.363, 4.235, 23.625], [1.919, 7.737, 23.576], [2.812, 5.602, 13.603], [5.842, 4.354, 20.002], [8.456, 9.484, 23.195], [1.953, 5.988, 21.619], [-0.575, 2.487, 21.806], [4.672, 9.486, 21.807], [8.385, 3.694, 19.498], [8.458, 2.485, 23.196], [5.538, 5.711, 18.553], [9.17, 6.845, 17.194], [4.359, 0.736, 23.627], [6.616, 2.64, 19.122], [7.166, 0.737, 23.56], [9.606, 0.735, 23.624], [6.178, 3.012, 15.847], [-0.073, 2.424, 17.288], [7.169, 4.238, 23.573], [9.203, 5.09, 16.176], [5.789, 0.736, 22.095], [7.2, 2.493, 21.612], [7.605, 0.157, 17.244], [-0.572, 5.987, 21.811], [9.61, 4.234, 23.626], [2.512, 1.859, 18.531], [0.542, 0.736, 22.102], [8.457, 5.983, 23.198], [6.301, 4.004, 17.564], [8.161, 8.606, 17.179], [5.792, 7.736, 22.094], [3.843, 5.35, 17.589], [1.797, 5.544, 18.859], [6.618, 9.761, 18.782], [4.682, 1.822, 15.242], [1.951, 2.482, 21.62], [8.797, 5.5, 19.984], [4.673, 2.486, 21.807], [0.15, 3.592, 15.761], [7.656, 6.233, 18.548], [6.625, 8.13, 16.299], [5.011, 0.862, 13.796], [3.09, 4.278, 19.858], [7.816, 1.828, 15.826], [1.983, 3.528, 15.205], [3.765, 10.16, 13.771], [8.468, 1.009, 14.302], [5.492, 7.488, 19.93], [0.009, 1.781, 12.476], [3.181, 2.581, 19.991], [1.494, 0.98, 12.56], [0.921, 9.278, 14.265], [2.11, 8.314, 17.014], [7.148, 4.3, 14.434], [7.76, 8.617, 12.367], [0.328, 4.253, 19.949], [4.088, 9.639, 18.874], [0.806, 3.793, 12.1], [2.652, 7.238, 15.777], [5.408, 7.701, 17.533], [6.403, 6.747, 11.008], [1.301, 5.267, 12.914], [2.089, 10.096, 13.298]]}, "run_times": ["melt and quench of 2 cells with the learned potential PET-MAD, 64 runs (167 atoms): 1,915 to 5,042 s each on 4 vCPUs (AMD EPYC, Intel Xeon).", "r²SCAN relaxation, 128 runs (167 atoms): 102 to 1,306 s each on 16 vCPUs (AMD EPYC, Intel Xeon).", "HSE06 single point, 4 runs (167 atoms): 376 to 426 s each on 16 vCPUs (AMD EPYC)."]}